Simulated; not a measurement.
{"formula": "Au2SiBi", "space_group": "R-3m", "property": "orbital make-up of the electronic states", "method": {"name": "r²SCAN, with Löwdin's projections of the states", "program": "our DFT code", "known_error": "In our tests on 61 crystals, our DFT code and VASP agreed within 0.05 eV on a centre and 1 point on a share nine times in ten, but another choice of orbitals often changes a share by 10 to 60% of itself, and typically moves a centre by 0.1 eV, or by 0.3 for an early metal's d and 0.7 for a metal's p."}, "notes": ["Our DFT code projects the states on free atoms' orbitals, made orthogonal by Löwdin's method, and our own script averages over energy, so counts and shares are approximate.", "A shell's centre is the mean energy of the middle 80% of its filled states, over all its element's atoms, and its marks are the means around their 10% and 90% points. Its count includes its share of the bonds, so a formally empty shell has one too.", "Energies are from the Fermi level, and states are counted down to −12 eV, or −17 for Si 3p, Bi 6s and Bi 6p. A shell may have gaps between its marks, so its centre is a mean and needn't be a level. Weight in a distant band can pull a mark far out, and the centre too.", "Densities of states are of both spins, and are converged to about 5%, except beside narrow peaks and in dips. Those at the Fermi level are averaged over about 0.1 eV, so beside a steep edge they take in its tail.", "The rest of the states lies in shells that aren't named, such as most elements' outer s, or in no orbital, as between the atoms. Most metals' empty p shells aren't projected on, so their neighbours' counts and shares take in part of that weight.", "These states are calculated without spin–orbit coupling, which would split Au 5d and Bi 6p."], "values": {"filled_shells": {"Au 5d": {"electrons_per_atom": 9.6, "centre_eV": -5.21, "lower_mark_eV": -6.6, "upper_mark_eV": -3.6}, "Si 3p": {"electrons_per_atom": 2.9, "centre_eV": -4.09, "lower_mark_eV": -7.2, "upper_mark_eV": -0.5}, "Bi 6s": {"electrons_per_atom": 1.9, "centre_eV": -11.03, "lower_mark_eV": -12.4, "upper_mark_eV": -4.7}, "Bi 6p": {"electrons_per_atom": 3.1, "centre_eV": -3.3, "lower_mark_eV": -6.6, "upper_mark_eV": -0.6}}, "states_at_the_fermi_level_per_eV_per_atom": 0.39, "mean_states_per_eV_per_atom_in_ranges_from_the_fermi_level": {"−1.5 to 0 eV": 0.42, "−0.3 to 0 eV": 0.4, "0 to 0.3 eV": 0.39, "0 to 1.5 eV": 0.43}, "shares_at_the_fermi_level_percent": {"Si 3p": 35, "Bi 6p": 33, "Au 5d": 13, "Bi 6s": 1, "the rest": 18}, "states_at_the_fermi_level_per_eV_per_atom_of_its_element": {"Au 5d": 0.1, "Si 3p": 0.55, "Bi 6s": 0.015, "Bi 6p": 0.51}}, "structure": {"cell": {"a": 4.011, "c": 18.177}, "sites": [["Au", "6c", 0, 0, 0.2718], ["Si", "3a", 0, 0, 0], ["Bi", "3b", 0, 0, 0.5]], "relaxed_in": "r²SCAN", "starting_structure": "a calculated one from the Alexandria database"}, "ground_state": {"method": "r²SCAN", "program": "our DFT code", "energy_above_hull_meV_per_atom": 94, "magnetic_order": "none"}, "notes_on_the_results": {"notes": ["Within 1.5 eV of the Fermi level the density of states, per eV and atom and averaged over about 0.1 eV, is highest (0.51) at +1.15 eV. Within 1.5 eV of the Fermi level it is lowest (0.36) at +0.65 eV."]}, "run_times": {"this_property": ["Our DFT code, r²SCAN single point with density of states (4 atoms, 10×10×10 k-mesh, 19×19×19 k-mesh for the density of states): 8 s on 16 vCPUs (AMD EPYC)."]}}